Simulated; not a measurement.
{"formula": "Cu2MgSiTeSe3", "space_group": "Cm", "property": "point defect", "of": {"defect": "Al on Si's site"}, "method": {"name": "HSE06 supercell at one k-point, with the atoms held where r²SCAN left them after a search in PBEsol, and corrected for its size", "program": "VASP 6.6.1, with our DFT code for the band gap and the permittivities, and pydefect 0.10.1 for the correction"}, "notes": ["Charges from +1 to −1 were calculated, in a supercell of 48 atoms whose images lie 10.7 Å apart. There, at one mean-value k-point, away from Γ, VASP relaxed eight defect structures with PBEsol, and then, with r²SCAN, the best at each charge that the defect held. A relaxation stops, often at its first step in the second functional, once it is predicted to gain under 4 meV more in the first or 8 meV in the second, and that gain is counted. One that runs out of steps may have up to 50 meV left. The size correction (after Kumagai and Oba) uses a static permittivity of 9.5 to 10.0 by axis.", "Only the nearest neighbours are listed, so longer bonds may be left out.", "The remaining notes are on the crystal's structure and ground state.", "r²SCAN puts Cu's and Ag's filled d levels too high, so such a compound's gap is typically 0.6 to 1.1 eV too narrow, and can close."], "caution": "Some of these results are doubtful; see the notes after them.", "structure": {"cell": {"a": 8.221, "b": 8.182, "c": 6.846, "beta": 125.95}, "sites": [["Cu", "4b", 0, 0.2374, 0], ["Mg", "2a", 0.4959, 0, 0.4671], ["Si", "2a", 0.9797, 0, 0.4823], ["Te", "2a", 0.3571, 0, 0.7535], ["Se", "2a", 0.885, 0, 0.7397], ["Se", "4b", 0.3611, 0.2746, 0.2292]], "relaxed_in": "r²SCAN", "starting_structure": "a calculated one from the Open Quantum Materials Database"}, "values": {"host_band_gap_eV": 1.78, "stable_charges": [0, -1], "transition_levels": [{"charges": "0/-1", "above_valence_band_eV": null, "below_conduction_band_eV": null}]}, "ground_state": {"method": "r²SCAN", "program": "our DFT code", "energy_above_hull_meV_per_atom": 49, "magnetic_order": "none"}, "notes_on_the_results": {"notes": ["VASP then ran HSE06 on two of the defect's structures and on the perfect cell, with the atoms held. Those are the states that were stable in r²SCAN or might become so, and the hybrid hasn't tested any other charge. The valence-band top is the perfect cell's highest level, moved by r²SCAN's step from its k-point to the true top, and the gap of 1.8 eV is HSE06's by our DFT code. These values leave out spin–orbit coupling, which narrows the ground state's gap by 0.04 eV.", "A carrier is widely spread in the hybrid. In so small a cell its exchange with itself and the size correction then make its level too deep, so that isn't settled. In our tests such acceptors came out 0.15 to 0.35 eV deeper than measured.", "As the Fermi level rises through the gap, the defect's charge goes from 0 to −1. (0/−1) isn't settled, and came out 0.17 eV above the valence-band top and 1.61 eV below the conduction-band bottom. No positive state was found to be stable in the gap.", "Counting from the valence-band top, the study from r²SCAN's energies, in the same gap, has (0/−1) shallow, about 0.08 eV from the valence-band top by a hydrogen-like model.", "At a charge of −1, it has 3 Se at 2.38 Å and 1 Te at 2.58 Å, where Si had 3 Se at 2.31 Å and 1 Te at 2.51 Å. At a charge of 0, with one unpaired electron, it has 3 Se at 2.39 Å and 1 Te at 2.59 Å, where Si had 3 Se at 2.31 Å and 1 Te at 2.51 Å.", "At a charge of 0 a carrier has a wide orbital, which in so small a cell gains up to 0.12 eV too much by exchange with itself, so it may be bound that much less."], "on_the_method": {"known_error": "Only two deep acceptors' levels were checked, which were 0.06 and 0.13 eV deeper than measured."}}, "run_times": {"this_property": ["Our DFT code, r²SCAN single point (8 atoms, 60 k-points): 10 s on 4 vCPUs (AMD EPYC).", "Our DFT code, HSE06 single point with band energies (8 atoms, 75 k-points, bands at 4 k-points): 1.7 min on 16 vCPUs (AMD EPYC).", "Our DFT code, r²SCAN single point with band energies (8 atoms, 5×5×5 k-mesh, bands at 4 k-points): 16 s on 4 vCPUs (AMD EPYC).", "Our DFT code, r²SCAN DFPT Γ-point phonons, permittivity and Born charges with their ground state (8 atoms, 128 k-points, 432-point k-mesh for the density and further k-points of its own for the field's response): 2.3 min on 16 vCPUs (AMD EPYC).", "pydefect, finite-size charge corrections, 9 runs: 2 to 5 s each on 4 vCPUs, summing to 31 s.", "Its runs, timed or not, include those on the perfect crystal, and the semilocal search for the defect's structures."]}}